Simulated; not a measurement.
{"formula": "Cs2RbInF6", "space_group": "Fm-3m", "property": "electric field gradients and quadrupole couplings", "method": {"name": "r²SCAN", "program": "dft", "known_error": "In our tests on 74 crystals, 83 quadrupole couplings of various elements lay typically 10% from the measured ones, and within 25% four times in five, though small ones can be far off."}, "notes": ["The gradients are for atoms at rest. Vzz is the tensor's principal value of largest size.", "Spin–orbit coupling is left out, which can move the gradients at and beside In. In our tests it moved some heavy elements' by next to nothing, and Bi's in Bi₂Se₃ by over half.", "The remaining notes are on the crystal's structure and ground state.", "The gap of a halide in r²SCAN is typically 25 to 35% too narrow, by our tests."], "structure": {"cell": {"a": 9.464}, "sites": [["Cs", "8c", 0.25, 0.25, 0.25], ["Rb", "4a", 0, 0, 0], ["In", "4b", 0.5, 0.5, 0.5], ["F", "24e", 0.2804, 0, 0]], "relaxed_in": "r²SCAN", "starting_structure": "a calculated one from the Materials Project"}, "values": {"sites": {"Cs": {"Vzz_1e21_V_per_m2": 0.0}, "Rb": {"Vzz_1e21_V_per_m2": 0.0}, "In": {"Vzz_1e21_V_per_m2": 0.0}, "F": {"Vzz_1e21_V_per_m2": 6.08, "asymmetry": 0.0, "Vzz_axis": "along ⟨100⟩ (towards a neighbouring In)"}}}, "ground_state": {"method": "r²SCAN", "program": "dft", "energy_above_hull_meV_per_atom": 0, "magnetic_order": "none"}, "notes_on_the_results": {"notes": ["Among the atoms of F, Vzz lies along 3 different directions.", "By Löwdin's projections, F's p orbital along the axis of Vzz holds 1.84 electrons, and the two across it 1.92 each on average. These counts move charge from anions to cations, so they compare only between sites with like neighbours, and to about 0.03 electron. In our tests an imbalance of under 0.2 electron followed the gradient poorly."]}, "run_times": {"this_property": ["r²SCAN single point with electric field gradients (10 atoms, 6×6×6 k-mesh): 9 s on 4 vCPUs (Intel Xeon).", "r²SCAN single point (10 atoms, 6×6×6 k-mesh): 9 s on 4 vCPUs (Intel Xeon).", "Together these used 72 vCPU-seconds."]}}